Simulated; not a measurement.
{"material": "amorphous SiO₂/largely crystalline HfO₂ with an oxide layer of Ta", "family": "dipole layers between amorphous silica and largely crystalline hafnia", "design": {"dopant": "Ta", "codopant": null, "share": 50}, "added_cations_1e14_per_cm2": {"Ta": 7.26}, "method": "Learned potentials made this structure. NEP89 quenched the two films, and PET-MAD relaxed them, and then, with every mass set to 25 u, melted the middle of the stack at 5000 K, held it at 3200 K for 4.5 ps, cooled it to 1400 K in 9 ps and then to 100 K, and relaxed it. r²SCAN at 500 eV (PAW, Γ point, dipole correction) then relaxed it for up to 12 steps, towards 0.12 eV/Å. Atoms tagged 0 stayed where the potentials put them, and those tagged 2 moved as one body. The undoped stacks' and crystalline oxides' values were calculated beforehand in the DFT code, with the same PAW files. A threshold shift is the vacuum step of a blank, which is the same stack with a layer of HfO₂, less this stack's.", "check_against_measurements": "This method missed its check: for six elements, differences between mean shifts were 0.32 V off, where 0.25 was allowed and predicting no change gives 0.44. That supports a large change's direction, and not its size. The other quantities are unchecked.", "limits": "There is no silicon channel, gate metal or fixed charge, and the layer was put at the interface by hand. The potentials have no explicit long-range electrostatics. PET-MAD's energies favour large dipoles more than r²SCAN's do, so it probably exaggerates differences between layers. The slab's free faces can set its gap. The melt's height is fixed by an assumed volume for each oxide, which the added thickness mostly repeats.", "note": "This is one small glass. Its step scatters from glass to glass by 0.6 to 1.2 V, depending on the layer, so only the mean of many is a prediction. A state's shares are as the DFT code divides it among the atoms, and another division would give other shares.", "zero_of_the_shifts": "The blank only adds HfO₂ to HfO₂, which should shift nothing, yet its vacuum step lies 0.26 ± 0.05 V from that of the stack with no layer, for an unknown cause. So the zero of these shifts is unsure by about that much, and those from the blank were mostly more negative than the measured ones. This layer's mean shift is negative from the blank and positive from the stack with no layer, so the calculation doesn't show which way it moves a threshold.", "threshold_shift_of_all_cells_V": {"mean": -0.119, "standard_error": 0.067, "cells": 127, "mean_from_the_stack_with_no_layer": 0.142}, "r2SCAN": {"vacuum_step_hafnia_less_silica_eV": -0.7, "slab_gap_eV": 3.318, "highest_filled_state_shares": {"Si": 0.0, "O": 0.94, "Hf": 0.06, "Ta": 0.0}, "lowest_empty_state_shares": {"Si": 0.0, "O": 0.35, "Hf": 0.04, "Ta": 0.61}, "threshold_shift_V": -0.541, "largest_force_left_eV_per_angstrom": 0.161, "dopants": {"Ta": {"effective_coordination_number": 5.24, "oxygen_bond_angstrom": 1.95, "share_of_its_oxygens_on_Si": 0.16, "share_of_its_oxygens_on_Hf": 0.66}}, "Si_O_Si_bridges": 44, "oxygens_on_one_Si": 8, "O_O_bonds": 0}, "structure_from_the_learned_potentials": {"cell_angstrom": [10.5, 10.5, 30.0], "elements": "Si Si O O O O Si Si O Si Si Si O O Si O O O O O Si Si Si O Si Si O O Si Si O Si O O O O O Si Si O O O O O O O O O O O Si O Si O O O Si O O O Si O O O O O O O O Si Si O O O O O Hf Hf Hf O O O Hf O O O O O Hf O Hf O Hf O O O O Hf O O Hf O Hf Hf Hf O O Hf Hf O Hf O O O O O Hf O O O O O Hf Hf Hf O Hf O Hf O O O O O O Hf O O O O O Hf O Hf O Ta Ta Ta O Ta O O O O O Ta O O O O O O O O O Ta O Ta Ta O O O", "tags": "1110111010001000001010101001111100010000111001100100101001011110011001011121111112121222212121211222122211121122221211122121211222111122222211211111111111111111111111111111", "positions_angstrom": [[1.846, 9.767, 12.678], [8.185, 0.985, 9.341], [1.819, 5.673, 9.697], [2.651, 1.291, 7.383], [2.918, 8.536, 13.048], [8.105, 10.382, 12.02], [4.296, 7.996, 12.276], [8.625, 1.405, 6.273], [7.865, 8.404, 13.406], [2.862, 2.906, 7.313], [1.826, 6.92, 8.666], [10.411, 3.842, 6.223], [4.652, 6.48, 12.791], [6.499, 3.457, 7.546], [7.624, 4.631, 7.59], [4.256, 3.054, 6.392], [7.015, 5.874, 6.767], [8.949, 10.359, 5.851], [8.152, 3.113, 14.108], [7.37, 8.236, 5.725], [9.688, 0.169, 11.644], [3.783, 0.12, 7.42], [2.579, 4.305, 10.115], [3.461, 9.398, 6.389], [7.234, 8.966, 12.004], [7.291, 8.768, 8.931], [8.755, 1.414, 7.916], [2.268, 2.704, 15.538], [8.682, 4.343, 13.158], [8.163, 3.813, 10.293], [10.269, 1.624, 12.131], [3.739, 5.093, 12.769], [2.096, 7.242, 5.52], [6.136, 8.044, 8.041], [7.091, 1.838, 5.787], [2.45, 5.62, 13.661], [9.135, 4.276, 7.136], [0.604, 6.722, 6.007], [6.324, 7.329, 6.577], [3.176, 3.6, 8.772], [8.685, 0.714, 18.95], [0.239, 9.563, 12.236], [7.537, 2.314, 10.061], [7.843, 4.937, 9.154], [9.776, 2.42, 5.641], [7.436, 8.249, 10.516], [1.655, 8.356, 9.429], [1.421, 3.504, 6.806], [3.222, 7.095, 7.843], [9.76, 3.526, 10.253], [3.409, 7.758, 6.364], [8.639, 8.682, 7.972], [3.817, 3.026, 14.943], [4.869, 7.239, 5.856], [3.896, 8.051, 10.699], [10.0, 7.893, 5.742], [8.78, 8.806, 6.323], [2.47, 10.232, 11.214], [7.026, 10.352, 9.179], [7.798, 4.372, 11.789], [0.157, 3.092, 11.526], [8.933, 8.185, 15.974], [1.659, 3.27, 10.989], [5.224, 0.85, 7.196], [3.758, 9.966, 8.881], [10.24, 4.089, 12.751], [3.696, 4.775, 11.18], [0.204, 5.249, 5.387], [0.657, 6.54, 7.624], [2.936, 9.191, 10.032], [5.748, 2.313, 6.674], [9.525, 0.345, 10.038], [3.354, 7.673, 18.477], [4.583, 2.376, 17.605], [7.979, 2.467, 24.608], [3.167, 4.207, 19.06], [7.48, 5.803, 19.012], [4.677, 4.435, 17.688], [4.846, 7.685, 20.504], [8.924, 5.938, 20.634], [1.31, 2.112, 18.071], [2.729, 5.972, 24.602], [9.911, 7.679, 20.446], [10.42, 2.47, 24.551], [6.988, 0.535, 14.941], [7.981, 5.966, 24.603], [2.722, 9.471, 24.605], [10.374, 7.723, 22.594], [9.125, 7.719, 24.181], [0.958, 5.952, 20.905], [6.538, 9.467, 23.081], [1.029, 2.472, 20.804], [9.126, 0.716, 24.183], [8.429, 7.752, 18.964], [7.651, 4.214, 22.791], [5.762, 8.372, 18.807], [9.502, 0.239, 15.236], [3.872, 0.718, 24.181], [5.124, 0.717, 22.596], [7.654, 0.715, 22.795], [0.992, 0.753, 15.754], [5.125, 7.716, 22.594], [3.872, 7.72, 24.178], [3.875, 4.219, 24.182], [9.947, 0.677, 20.554], [6.287, 9.523, 20.945], [4.355, 9.926, 16.952], [1.289, 5.972, 23.075], [2.269, 9.407, 18.908], [6.345, 6.298, 20.649], [6.539, 5.966, 23.08], [7.652, 7.718, 22.793], [5.124, 4.217, 22.598], [10.376, 0.718, 22.595], [0.986, 9.81, 20.472], [10.421, 5.971, 24.548], [1.035, 3.742, 16.993], [8.931, 9.452, 20.797], [2.412, 5.474, 17.132], [2.402, 7.722, 22.786], [2.404, 0.721, 22.789], [3.744, 2.294, 20.994], [6.538, 2.464, 23.081], [7.453, 2.43, 19.332], [1.286, 9.472, 23.076], [3.192, 0.747, 19.122], [4.848, 0.635, 20.545], [10.416, 9.472, 24.55], [1.289, 2.47, 23.078], [2.727, 2.471, 24.607], [0.904, 7.643, 19.018], [8.605, 5.699, 14.041], [6.05, 0.732, 18.842], [8.564, 5.757, 17.005], [5.163, 9.467, 24.548], [9.126, 4.215, 24.178], [5.169, 2.467, 24.555], [5.171, 5.971, 24.554], [7.974, 9.467, 24.613], [2.403, 4.22, 22.791], [0.686, 4.679, 18.802], [10.02, 4.243, 20.483], [10.375, 4.216, 22.592], [7.447, 9.529, 19.2], [5.625, 8.968, 12.36], [2.171, 6.386, 15.375], [2.127, 6.111, 19.253], [2.541, 2.462, 19.618], [6.251, 4.08, 18.81], [5.512, 0.942, 16.793], [8.647, 4.086, 18.998], [3.997, 3.604, 13.408], [9.002, 2.468, 20.809], [6.099, 8.031, 15.359], [6.922, 9.69, 17.047], [9.465, 6.385, 15.588], [5.664, 6.246, 17.557], [6.389, 2.13, 20.948], [4.686, 1.677, 15.169], [10.113, 2.484, 16.119], [1.775, 0.178, 14.016], [1.437, 10.024, 17.159], [4.383, 4.317, 15.738], [7.297, 2.128, 16.951], [0.427, 5.098, 15.591], [7.597, 9.165, 15.173], [3.43, 6.258, 20.555], [5.083, 8.067, 16.99], [8.408, 1.833, 15.463], [0.734, 7.508, 15.306], [3.69, 9.367, 20.57], [3.608, 7.463, 15.834]]}, "structure_after_r2SCAN": {"cell_angstrom": [10.5, 10.5, 30.0], "elements": "Si Si O O O O Si Si O Si Si Si O O Si O O O O O Si Si Si O Si Si O O Si Si O Si O O O O O Si Si O O O O O O O O O O O Si O Si O O O Si O O O Si O O O O O O O O Si Si O O O O O Hf Hf Hf O O O Hf O O O O O Hf O Hf O Hf O O O O Hf O O Hf O Hf Hf Hf O O Hf Hf O Hf O O O O O Hf O O O O O Hf Hf Hf O Hf O Hf O O O O O O Hf O O O O O Hf O Hf O Ta Ta Ta O Ta O O O O O Ta O O O O O O O O O Ta O Ta Ta O O O", "tags": "1110111010001000001010101001111100010000111001100100101001011110011001011121111112121222212121211222122211121122221211122121211222111122222211211111111111111111111111111111", "positions_angstrom": [[1.963, 9.704, 12.68], [8.22, 0.954, 9.344], [1.842, 5.689, 9.711], [2.651, 1.291, 7.383], [3.045, 8.454, 12.976], [8.223, 10.376, 11.98], [4.454, 8.003, 12.194], [8.625, 1.405, 6.273], [8.07, 8.328, 13.286], [2.862, 2.906, 7.313], [1.826, 6.92, 8.666], [10.411, 3.842, 6.223], [4.917, 6.495, 12.613], [6.499, 3.457, 7.546], [7.624, 4.631, 7.59], [4.256, 3.054, 6.392], [7.015, 5.874, 6.767], [8.949, 10.359, 5.851], [8.276, 3.05, 13.984], [7.37, 8.236, 5.725], [9.806, 0.148, 11.591], [3.783, 0.12, 7.42], [2.646, 4.339, 10.095], [3.461, 9.398, 6.389], [7.354, 8.959, 11.972], [7.291, 8.768, 8.931], [8.755, 1.414, 7.916], [2.844, 3.124, 15.158], [8.734, 4.308, 13.056], [8.222, 3.784, 10.242], [10.387, 1.611, 12.047], [4.095, 5.071, 12.543], [2.096, 7.242, 5.52], [6.136, 8.044, 8.041], [7.091, 1.838, 5.787], [2.714, 5.448, 13.339], [9.135, 4.276, 7.136], [0.604, 6.722, 6.007], [6.324, 7.329, 6.577], [3.176, 3.6, 8.772], [9.142, 0.467, 18.64], [0.351, 9.552, 12.219], [7.594, 2.286, 10.057], [7.843, 4.937, 9.154], [9.776, 2.42, 5.641], [7.5, 8.238, 10.484], [1.684, 8.344, 9.461], [1.421, 3.504, 6.806], [3.222, 7.095, 7.843], [9.826, 3.498, 10.174], [3.409, 7.758, 6.364], [8.639, 8.682, 7.972], [4.418, 3.066, 14.685], [4.869, 7.239, 5.856], [4.02, 8.07, 10.631], [10.0, 7.893, 5.742], [8.78, 8.806, 6.323], [2.569, 10.214, 11.228], [7.026, 10.352, 9.179], [7.835, 4.352, 11.716], [0.238, 3.095, 11.455], [9.307, 8.023, 15.905], [1.758, 3.316, 11.001], [5.224, 0.85, 7.196], [3.758, 9.966, 8.881], [10.29, 4.104, 12.644], [3.912, 4.776, 10.972], [0.204, 5.249, 5.387], [0.657, 6.54, 7.624], [2.984, 9.174, 10.033], [5.748, 2.313, 6.674], [9.588, 0.303, 9.986], [3.666, 7.406, 18.11], [4.806, 2.059, 17.452], [8.414, 2.138, 24.286], [3.583, 3.986, 18.543], [7.988, 5.499, 18.81], [5.272, 4.064, 17.492], [5.327, 7.397, 20.172], [9.428, 5.618, 20.323], [1.877, 1.752, 17.324], [3.164, 5.643, 24.279], [10.292, 7.451, 20.187], [10.855, 2.141, 24.228], [7.239, 0.419, 14.709], [8.416, 5.637, 24.281], [3.157, 9.142, 24.283], [10.809, 7.394, 22.272], [9.56, 7.39, 23.858], [1.454, 5.513, 20.584], [6.973, 9.138, 22.758], [1.474, 2.04, 20.258], [9.561, 0.387, 23.86], [8.785, 7.486, 18.726], [8.086, 3.885, 22.469], [6.114, 8.231, 18.422], [9.673, 0.006, 15.129], [4.307, 0.389, 23.859], [5.559, 0.388, 22.274], [8.089, 0.386, 22.472], [1.098, 0.4, 15.831], [5.56, 7.387, 22.272], [4.307, 7.391, 23.856], [4.31, 3.89, 23.86], [10.387, 0.395, 20.26], [6.686, 9.214, 20.619], [4.84, 9.64, 16.55], [1.724, 5.643, 22.752], [2.584, 8.996, 18.794], [6.82, 6.044, 20.402], [6.974, 5.637, 22.757], [8.088, 7.39, 22.47], [5.559, 3.889, 22.275], [10.811, 0.389, 22.273], [1.338, 9.305, 20.394], [10.856, 5.642, 24.226], [1.437, 3.572, 16.503], [9.301, 9.213, 20.48], [2.501, 5.436, 16.778], [2.837, 7.394, 22.464], [2.839, 0.393, 22.467], [4.164, 2.075, 20.443], [6.973, 2.135, 22.759], [7.893, 2.131, 19.096], [1.721, 9.143, 22.753], [3.493, 0.321, 18.805], [5.212, 0.328, 20.243], [10.852, 9.143, 24.228], [1.724, 2.142, 22.755], [3.162, 2.142, 24.284], [1.244, 7.264, 18.766], [8.625, 5.666, 13.921], [6.403, 0.511, 18.566], [8.849, 5.524, 16.813], [5.598, 9.138, 24.226], [9.561, 3.887, 23.856], [5.604, 2.138, 24.232], [5.606, 5.642, 24.232], [8.409, 9.139, 24.291], [2.838, 3.892, 22.469], [1.188, 4.171, 18.488], [10.508, 3.881, 20.16], [10.81, 3.888, 22.27], [7.845, 9.29, 18.88], [5.752, 9.0, 12.344], [2.345, 6.254, 15.012], [2.518, 5.751, 18.928], [3.007, 2.138, 19.025], [6.729, 3.806, 18.729], [5.86, 0.686, 16.514], [9.131, 3.748, 18.703], [4.608, 3.67, 13.166], [9.43, 2.142, 20.58], [6.599, 7.841, 15.434], [7.497, 9.821, 16.822], [9.682, 6.225, 15.38], [5.981, 5.982, 17.457], [6.806, 1.777, 20.673], [5.034, 1.587, 14.956], [10.414, 2.276, 15.795], [1.944, 0.059, 14.054], [1.519, 9.616, 17.188], [5.245, 4.158, 15.542], [7.576, 2.08, 16.738], [0.598, 4.931, 15.221], [8.033, 9.081, 15.086], [3.912, 5.966, 20.13], [5.265, 7.64, 16.739], [8.626, 1.718, 15.25], [0.919, 7.368, 14.862], [4.086, 9.022, 20.329], [3.892, 7.219, 15.417]]}, "run_times": ["melt and quench of 2 cells with the learned potential PET-MAD, 64 runs (172 atoms): 2,169 to 5,211 s each on 4 vCPUs (AMD EPYC, Intel Xeon).", "r²SCAN relaxation, 128 runs (172 atoms): 123 to 933 s each on 16 vCPUs (AMD EPYC, Intel Xeon).", "HSE06 single point, 4 runs (172 atoms): 501 to 856 s each on 16 vCPUs (AMD EPYC, Intel Xeon)."]}